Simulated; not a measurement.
{"formula": "ScRh4PdGa2", "space_group": "P4/mmm", "property": "optical response and colour of a metal", "method": {"name": "r²SCAN", "program": "dft", "known_error": "In our tests on 21 metals, its reflectance near 633 nm missed the measured one by 4 percentage points in the median, but by 19 to 28 in copper, TiN and AuAl₂, and in an earlier test by 38 in VN."}, "notes": ["The spectrum is that of independent particles, without local fields or spin–orbit coupling. The free electrons' damping isn't calculated, but taken as 0.1 eV. The transitions between bands are smeared by 0.1 eV, and their lifetimes, which would smooth peaks and dips, are left out.", "A reflectance is a flat surface's at normal incidence, and the colour is that of its mirror reflection in daylight. They and ε are means over polarisations. The film is free-standing and has that mean ε, and the sunlight is AM1.5G. The sphere is far smaller than the wavelength, and a value for a range is a mean over photon energy.", "These are the figures of the magnetic order that is given, and can change much with that order. The plasma energy and colour can be far off if the moments are false.", "The lowest plasmon is taken as the first energy at which ε₁ rises through zero with an ε₂ under 2, or under 5 if that zero is sharp. The strongest peak of energy loss can lie far higher. Over 8 eV ε₁ often grazes zero, so the plasmon can be many eV wide, and another zero could have counted. Its energy hasn't been tested against measurement."], "caution": "The crystal's structure or ground state is in some doubt; see the notes after the results.", "structure": {"cell": {"a": 4.352, "c": 6.103}, "sites": [["Sc", "1a", 0, 0, 0], ["Rh", "4i", 0, 0.5, 0.2542], ["Pd", "1d", 0.5, 0.5, 0.5], ["Ga", "1b", 0, 0, 0.5], ["Ga", "1c", 0.5, 0.5, 0]], "relaxed_in": "r²SCAN", "starting_structure": "a calculated one from the Open Quantum Materials Database"}, "values": {"unscreened_plasma_energy_of_free_electrons_eV": 2.83, "least_unscreened_plasma_energy_over_polarisations_eV": 2.22, "polarisation_of_plasmon_and_onset": "across c", "lowest_plasmon_eV": 13.47, "interband_onset_eV": null, "reflectance_percent": {"450 nm": 54, "550 nm": 53, "633 nm": 55, "650 nm": 56}, "permittivity_at_633_nm": {"ε1": 2.9, "ε2": 24}, "interband_ε2": {"0.5 eV": 45, "0.75 eV": 36, "1 eV": 40, "1.25 eV": 34, "1.5 eV": 30, "2 eV": 24, "3 eV": 16, "5 eV": 9.3}, "colour_CIELAB": {"L*": 78, "a*": 1, "b*": 0, "C*": 1}, "sunlight_absorbed_by_an_opaque_piece_percent": 43, "daylight_through_a_10_nm_film_percent": 20, "width_of_hyperbolic_range_eV": 0.0, "absorption_of_a_small_sphere_in_water_um2_per_um3": {"400 to 700 nm": 13, "700 to 1350 nm": 4.0}, "mean_interband_ε2_from_800_to_2500_nm": 36}, "ground_state": {"method": "r²SCAN", "program": "dft", "energy_above_hull_meV_per_atom": 80, "magnetic_order": "ferromagnetic"}, "notes_on_the_results": {"notes": ["The free electrons' plasma energy is 2.83 eV (3.1 across c and 2.2 along c). The plasmon is given for light polarised across c, where the crystal conducts best. That polarisation's ε₁ first rises through zero at 0.67 eV, but with an ε₂ of 39 that is too damped to count as a plasmon. The lowest zero that is sharp, or has little loss, is the plasmon at 13.47 eV.", "For light polarised across c, the ε₂ of the transitions between bands is already over 1 at 0.3 eV, the lowest energy that is looked at, so no onset is given. A clear window, in which it stays under 1 just above the plasmon, is looked for only where the plasmon lies under 5 eV.", "The absorption of a small sphere of it in water has no strong, clear peak between 0.5 and 5 eV, but rises to 57 μm² per μm³ by 5 eV. The sphere's plasmon needs ε₁ near −3.5 and a small ε₂.", "From 3.03 eV to 4.10 eV, ε₁ is negative for one polarisation and positive for another, and that is the widest of several such stretches. But to count as hyperbolic it has to be larger in size than ε₂ in both, and no such range is 0.05 eV wide. Within that stretch it comes nearest at 3.64 eV, where ε is 1.4 + 13i across c and −2.7 + 14i along c.", "The remaining notes are on the crystal's structure and ground state.", "DFT often gives a metal weak moments that the real one lacks, so this one's may not be real."]}, "run_times": {"this_property": ["r²SCAN single point with independent-particle optics (8 atoms, 768 k-points, 384-point k-mesh for the optics, 131 bands, k·p interpolation between the k-points, spin-polarised): 2.3 min on 4 vCPUs (AMD EPYC)."]}}